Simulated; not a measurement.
{"material": "amorphous Ta₅₁Nb₄₀Bi₉ oxide", "family": "optical oxide films and glasses", "design": {"base": "Ta", "second": "Nb", "second_percent": 40, "third": "Bi", "third_percent": 9, "fourth": null, "fourth_percent": 0}, "nominal_atomic_percent": {"Bi": 2.64, "Nb": 11.73, "O": 70.67, "Ta": 14.96}, "method": "One cell of this glass, which learned potentials quenched from the melt and DFT then relaxed. One cell's values scatter about the glass's. Springs kept the hot anions from pairing. So fast a quench leaves more disorder than a real glass has, and the composition may really crystallise or unmix. VASP then calculated the cells in r²SCAN+rVV10 at one k-point, without spin. A cell counts as relaxed if no force is over 0.15 eV/Å. A learned potential proposes how the ions follow a strain or a field, and directions in which it slides are pinned. That can leave one cell's modulus a fifth too high. The moduli are Voigt's averages, an upper bound. Neighbours are counted within 1.32 times the cation's usual distance to its three nearest anions, and their means are over the cations. The mean bond length averages each kind of bond's median. The formation energy is from the elements' crystals and molecules, whose runs had their own cutoff and k-meshes, with no correction. The electrons' responses are plain r²SCAN's. The spectrum is of independent electrons on a finer mesh, with the empty bands raised by HSE06's shift. Tauc's line is fitted where α is 30,000 to 200,000 per cm, and no gap is given where it ends well below the cells' lowest transitions. The index is at 633 nm, from ε∞ in a finite field, with that spectrum's dispersion.", "check_against_measurements": {"summary": "Against measurements on dense films and bulk glasses of oxides and oxynitrides, this method's mean error, and its root-mean-square error in a change, were: density 1% low and 5% (45 cases); Young's modulus 18% low and 21% (29 cases); index 1% high and 3% (34 cases); dielectric constant κ 3% low and 37% (76 cases); Tauc gap 13% low and 23% (31 cases, and 1 with no value). Over amorphous materials of all sorts, they were 1% high and 2% for 50 bond lengths, and 1% high and 13% for 53 coordination numbers. No formation energy or thermal conductivity was compared.", "properties": {"density": {"bar": "met", "least_change_taken_as_resolved": "12%"}, "Young's modulus": {"bar": "missed, with an error in a change of 21% (23% among films), against a bar of 11% and 64% for predicting no change", "least_change_taken_as_resolved": "26%"}, "refractive index": {"bar": "missed, with an error in a change of 4.1% among films, against a bar of 3.5% and 19% for predicting no change", "least_change_taken_as_resolved": "7%"}, "dielectric constant κ": {"bar": "missed, with an error in a change of 37% (45% among films), against a bar of 15% and 90% for predicting no change", "least_change_taken_as_resolved": "57%"}, "Tauc gap": {"bar": "missed, with an error in a change of 23%, against a bar of 9% and 39% for predicting no change", "least_change_taken_as_resolved": "26%"}, "mean bond length": {"bar": "missed, with an error in a change of 2.7% among films, against a bar of 2% and 22% for predicting no change", "least_change_taken_as_resolved": "4%"}, "mean coordination number": {"bar": "missed, with an error in a change of 13% (15% among films), against a bar of 10% and 69% for predicting no change", "least_change_taken_as_resolved": "17%"}}}, "atoms_in_the_cell": {"Bi": 2, "Nb": 12, "O": 73, "Ta": 16}, "density_g_per_cm3": 5.417, "youngs_modulus_gpa": 60.096, "mean_coordination": 5.4, "mean_bond_length_angstrom": 1.973, "formation_energy_ev_per_atom": -2.835, "bulk_modulus_gpa": 41.664, "shear_modulus_gpa": 23.855, "failures": [], "structure_from_the_learned_potential": {"cubic_cell_side_angstrom": 12.084, "positions_angstrom": {"Bi": [[1.374, 9.135, 8.045], [2.802, 11.062, 5.533]], "Nb": [[4.919, 1.299, 4.116], [6.558, 2.779, 1.105], [3.47, 6.177, 1.859], [11.65, 4.9, 10.814], [11.707, 0.73, 2.604], [5.154, 6.583, 8.285], [1.554, 3.091, 4.874], [0.076, 2.855, 8.102], [6.008, 8.022, 1.317], [11.638, 0.151, 6.091], [7.998, 5.53, 6.291], [4.282, 0.569, 11.693]], "O": [[4.354, 11.853, 3.143], [10.962, 1.165, 7.671], [5.436, 2.405, 2.693], [3.427, 10.446, 7.685], [0.767, 0.967, 1.224], [0.952, 4.461, 7.63], [0.686, 6.573, 3.266], [5.668, 8.36, 8.473], [4.058, 6.624, 6.821], [10.849, 5.957, 9.527], [7.544, 7.597, 2.43], [0.735, 2.061, 6.157], [0.3, 8.914, 1.318], [5.755, 3.753, 12.04], [0.148, 9.014, 3.945], [5.274, 6.139, 1.651], [2.009, 7.006, 8.416], [9.967, 8.901, 0.863], [3.375, 8.797, 9.862], [2.706, 4.391, 5.509], [4.953, 1.614, 7.561], [0.944, 11.38, 6.924], [5.827, 0.909, 0.414], [10.27, 7.306, 2.937], [10.618, 4.567, 2.382], [1.037, 2.535, 3.091], [7.267, 5.993, 4.655], [9.115, 6.38, 7.571], [4.261, 6.305, 9.897], [10.512, 10.763, 5.993], [6.417, 8.133, 11.743], [10.85, 11.156, 2.385], [3.684, 4.359, 8.139], [0.972, 8.256, 10.747], [9.743, 6.014, 4.953], [5.874, 9.874, 2.046], [1.396, 6.695, 5.759], [3.45, 11.19, 0.66], [2.827, 4.352, 1.976], [7.604, 11.094, 5.973], [1.959, 2.003, 8.424], [11.828, 3.152, 9.861], [6.028, 11.102, 8.151], [10.508, 3.583, 7.45], [10.394, 8.499, 10.224], [2.848, 9.598, 3.594], [8.277, 2.094, 0.451], [0.358, 0.198, 4.326], [1.348, 5.48, 10.392], [7.882, 4.052, 1.935], [10.07, 4.141, 11.74], [8.282, 3.711, 6.078], [7.937, 1.282, 7.489], [3.168, 6.95, 3.535], [11.645, 8.021, 7.515], [3.26, 1.929, 4.706], [2.679, 6.629, 0.218], [4.569, 11.301, 10.356], [4.183, 1.956, 10.271], [0.049, 4.307, 4.772], [11.441, 6.4, 0.067], [4.003, 8.359, 1.478], [10.361, 1.938, 2.245], [3.127, 1.858, 0.505], [6.587, 5.54, 7.614], [2.098, 9.024, 5.981], [9.16, 9.126, 7.763], [0.648, 3.716, 0.228], [4.898, 11.758, 5.648], [6.415, 1.556, 5.189], [7.933, 8.101, 5.672], [10.062, 1.398, 5.257], [9.335, 9.292, 4.076]], "Ta": [[4.628, 9.989, 8.993], [9.352, 2.235, 6.71], [8.85, 9.774, 6.01], [2.463, 7.047, 10.453], [6.307, 0.32, 6.826], [10.197, 7.637, 8.525], [2.316, 5.647, 6.993], [3.711, 2.541, 8.584], [4.027, 10.208, 2.142], [11.234, 5.619, 3.731], [1.779, 2.851, 1.304], [10.901, 9.231, 2.51], [9.47, 3.36, 1.231], [8.568, 7.397, 3.956], [11.419, 8.193, 11.848], [1.697, 7.986, 4.314]]}}, "structure_relaxed_by_dft": {"cubic_cell_side_angstrom": 11.971, "positions_angstrom": {"Bi": [[1.383, 9.123, 8.152], [2.77, 11.031, 5.586]], "Nb": [[4.939, 1.304, 4.139], [6.508, 2.807, 1.152], [3.24, 6.176, 2.003], [11.555, 4.842, 10.718], [11.611, 0.754, 2.634], [4.999, 6.361, 8.154], [1.604, 3.066, 4.874], [0.115, 2.749, 8.025], [5.804, 7.94, 1.236], [11.507, 0.058, 6.029], [7.929, 5.506, 6.126], [4.288, 0.597, 11.589]], "O": [[4.345, 11.802, 3.111], [10.856, 1.115, 7.629], [5.394, 2.469, 2.742], [3.451, 10.339, 7.718], [0.677, 1.004, 1.163], [1.008, 4.371, 7.513], [0.86, 6.569, 3.051], [5.539, 8.139, 8.389], [3.974, 6.579, 6.64], [10.738, 5.882, 9.423], [7.419, 7.498, 2.229], [0.737, 1.978, 6.09], [0.263, 8.913, 1.259], [5.744, 3.749, 11.918], [0.052, 8.916, 3.903], [5.023, 6.087, 1.639], [2.035, 6.976, 8.334], [9.806, 8.872, 0.8], [3.349, 8.721, 9.888], [2.748, 4.432, 5.423], [4.997, 1.599, 7.506], [0.908, 11.274, 6.99], [5.796, 0.925, 0.498], [10.202, 7.207, 2.763], [10.679, 4.53, 2.294], [1.11, 2.361, 3.137], [7.246, 5.8, 4.395], [9.103, 6.245, 7.398], [4.205, 6.214, 9.89], [10.389, 10.548, 5.92], [6.075, 8.119, 11.517], [10.679, 11.118, 2.377], [3.789, 4.415, 8.07], [0.907, 8.187, 10.549], [9.711, 5.922, 4.782], [5.75, 9.781, 1.961], [1.149, 6.662, 5.658], [3.318, 11.169, 0.65], [2.696, 4.328, 2.15], [7.513, 10.906, 5.865], [2.032, 1.995, 8.339], [11.752, 3.082, 9.778], [6.078, 10.921, 8.13], [10.487, 3.549, 7.33], [10.186, 8.424, 10.126], [2.726, 9.664, 3.605], [8.217, 2.052, 0.534], [0.409, 0.048, 4.315], [1.362, 5.381, 10.247], [7.848, 4.111, 1.921], [9.959, 4.068, 11.596], [8.237, 3.676, 6.005], [7.93, 1.224, 7.468], [3.222, 7.021, 3.696], [11.54, 8.035, 7.504], [3.303, 1.924, 4.813], [2.494, 6.567, 0.302], [4.667, 11.172, 10.347], [4.247, 1.991, 10.183], [0.137, 4.278, 4.655], [11.322, 6.343, 0.076], [3.796, 8.327, 1.513], [10.26, 1.967, 2.363], [3.121, 1.921, 0.493], [6.511, 5.492, 7.436], [2.06, 8.969, 5.998], [8.948, 8.958, 7.669], [0.631, 3.741, 0.262], [4.896, 11.625, 5.625], [6.491, 1.49, 5.152], [7.875, 7.833, 5.538], [10.021, 1.331, 5.18], [9.171, 9.144, 3.93]], "Ta": [[4.678, 9.823, 8.991], [9.304, 2.202, 6.635], [8.729, 9.563, 5.905], [2.482, 6.943, 10.416], [6.318, 0.267, 6.804], [10.081, 7.537, 8.441], [2.203, 5.688, 6.84], [3.771, 2.578, 8.501], [3.912, 10.18, 2.116], [11.267, 5.634, 3.603], [1.749, 2.825, 1.322], [10.713, 9.203, 2.435], [9.411, 3.345, 1.246], [8.475, 7.222, 3.739], [11.303, 8.133, 11.694], [1.668, 8.035, 4.312]]}}, "run_times": ["melt and quench on the learned potential PET-MAD-S 1.6 (with VASP's single points, to correct its pressure), 6 runs (102 to 103 atoms): 4,488 to 7,543 s each on 4 vCPUs (AMD EPYC, Intel Xeon).", "r²SCAN+rVV10 relaxation in VASP, 6 runs (102 to 103 atoms): 496 to 1,400 s each on 16 vCPUs (AMD EPYC, Intel Xeon).", "r²SCAN response to a field in VASP, 4 runs (102 to 103 atoms): 3,096 to 4,299 s each on 16 vCPUs (AMD EPYC).", "r²SCAN response to a field in VASP (again, by damped steps, as the Born charges had missed their sum rule) (102 atoms): 2,459 s on 16 vCPUs (Intel Xeon).", "r²SCAN+rVV10 force constants in VASP, 4 runs (102 to 103 atoms): 548 to 1,345 s each on 16 vCPUs (AMD EPYC, Intel Xeon).", "r²SCAN+rVV10 elastic constants in VASP, 6 runs (102 to 103 atoms): 1,504 to 2,594 s each on 16 vCPUs (AMD EPYC, Intel Xeon).", "HSE06 levels in VASP, 4 runs (102 to 103 atoms): 269 to 387 s each on 16 vCPUs (AMD EPYC, Intel Xeon).", "r²SCAN optical spectrum in VASP, 4 runs (102 to 103 atoms): 735 to 1,758 s each on 16 vCPUs (AMD EPYC, Intel Xeon)."]}